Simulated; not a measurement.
{"film": "Rh", "face": "Rh(100)", "precursor": "Rh(C2H4)2(acac)", "co_reactants": ["B2H6"], "abbreviations": {"Hacac": "acetylacetone (enol), C5H8O2", "acac": "acetylacetonate, C5H7O2"}, "about": "A calculated cycle of thermal atomic layer deposition (ALD), in growth on one face of the film itself, so it says nothing of nucleation on another material. Its values are calculated, and use a measurement only where they say so. The precursor and the process may never have been tried, and volatility wasn't calculated. * marks an adsorbed species, (g) a gas and (s) a solid. Formulas show which atoms are joined, and no multiple bonds.", "caveat": "In rev-vdW-DF2's tests of this slab with Cl, CO and an adatom, a finer k-mesh than the energies' moved an energy of adsorption by up to 0.01 eV (0.6%), a wider cell (where the site was the same) by 0.007 eV (0.4%), and more held layers by 0.02 eV (1.1%), where the percentages are of those energies' mean size.", "series": ["Thermal ALD on Rh(100) with B2H6, in which the metal's precursor changes", "Thermal ALD on Rh(100) from Rh(C2H4)2(acac), in which the co-reactant changes", "Thermal ALD from Rh(C2H4)2(acac) and B2H6, in which the film or its face changes"], "conditions": "Rh(C2H4)2(acac) at 10 Pa for 2 s, then B2H6 at 100 Pa for 10 s, each followed by 5 s in vacuum. Single BH3 units are in equilibrium with larger molecules, which are taken to land as such units with no barrier.", "method": {"slab": "The slab was cut from the crystal at rev-vdW-DF2's lattice (a = 3.811 Å), and is 7.6 Å thick, with its lowest 60% of atoms held. In rev-vdW-DF2 its surface energy is 14% above that of the lowest face that was tried, (111).", "dft": "Plane-wave PAW DFT in our DFT code. Each adsorbed fragment and each step was calculated alone on a slab about 11 to 14 Å wide. Learned potentials proposed poses and paths, and rev-vdW-DF2 gave the structures and the adsorbates' harmonic vibrations. r²SCAN+rVV10, optB88-vdW and RPBE are single points on those. optB88-vdW is close kin to rev-vdW-DF2, so their agreement shows little. RPBE has no dispersion, and can leave a molecule unbound on those structures, which acts as a false barrier to its landing, so its kinetics means little for bulky precursors.", "network": "The steps were listed by rule: the loss of each ligand, the scissions of small fragments, chosen transfers of H and of ligands, and the ways to volatile products. A step outside that list may be faster. A metal complex or silane that any of our cycles doses is taken only in the pose in which it lands, even where a step makes it on the face. Some have a form that is lower by 0.2 to about 2 eV, so such a step can be far too slow. A larger ligand breaks down only by the one or two routes that a rough search with the learned potential PET-MAD found easiest, and takes H in one order. That choice matters: for one Ru precursor, adding other cycles' carbon fragments cut the growth 7 to 600 times, and the precursor's own deposition thousands of times.", "rates": "Harmonic transition-state theory, on the adsorbates' own modes less a saddle's lowest, with those under 50 cm⁻¹ raised to that, and ideal gases with their full entropy. There's no tunnelling, and equivalent paths count once. Diffusion and a molecule's landing in its adsorbed state are assumed to have no barrier. An atom joins or leaves a solid, with no barrier, as a bare adatom. On a flat face a lone one usually lies well above the solid, so the last ligand may leave more easily at a real step or island. A metal atom can also do so with one of the face's O, as at a kink, and in a further run with one halogen. Either can give etching, which may or may not be real. Where DFT's layers of a compound film's own elements, or of Al or Zn, gather into islands, atoms also pass straight between those and the solids, which can speed etching as well as growth, though a step's values are a lone adatom's. Other atoms first have to leave theirs.", "simulation": "Our own mean-field rate equations, with 15 sites a nm² and nothing fitted to measurements, ran from the clean face for up to 100 cycles. Residues can go on building up for thousands, so even a growth that isn't marked as still changing may later fall, or stop. By-products never return, one with a metal, Si or B but no C or H leaves no faster than its vapour pressure in that functional allows (where it isn't also a reactant, and the calculated solids and 100 Pa of O2 can make it up; RPBE's is often many powers of ten above the others', and can give false etching), and the face keeps its structure. In a cycle, residues stay on top and block the face, and a solid that their chemical potentials favour is only noted. The precursor was also run by itself, on the steps that all its cycles on this face share, and once more with its metal's carbides, nitrides, oxides and phosphides free to grow and one atomic layer of the film within reach. Any carbon of its own can also become graphite, with no barrier, in a third such run, and in no other. In those three its own O, and its N except on a nitride, are crowded as its other fragments are. No other solid has a surface of its own, so the model can miss the growth of an oxide that ends a real window. The cycles ended sooner only where they repeated exactly, or were very slow to integrate. Any others are marked as still changing if their deposit varied by over 5% plus 0.005 atoms a nm² in the last 30, unless they swing. A swing's mean can depend on the time steps. Si or B that nothing takes up stays adsorbed, so its dose limits itself by assumption. Bare foreign adatoms that are under 1e-20 a site name no solid, unless the face also holds islands of them, or bare carbon chains.", "crowding": "A fragment's binding weakens as in DFT's layers of it, or of one with the same two or more atoms other than H, and steeply beyond the densest, which a small cell can make too sharp for a large ligand. Any other, and NH3, is raised by the layer's spreading pressure times its van der Waals footprint, and if it's volatile by at most its binding. Any attraction in DFT's layers is left out, unless single atoms gather into islands. A gas with a calculated vapour pressure counts as volatile above 1e-4 Pa, a sharp switch that can itself start or stop the growth. Only this cycle's own layers lend their curves, so another cycle on this face may crowd the same fragment differently. A molecule that may lie on top of the layer takes almost no room, so one that evaporates slowly can pile up past a layer. A metal complex's saddle is raised as its reactants are, and any other by the mean of its two sides. There are no hydrogen bonds between unlike species, so NH3 and H2O are hindered too much. In 5678 of our rev-vdW-DF2 calculations of a fragment or a saddle in a layer of another, made after this rule was chosen, the mean rise was 0.52 eV, and 0.80 eV by this rule, whose mean error was 0.50 eV (77% of the rises' mean size). 40% of those layers were of O, CO, Cl or F, and 75% on pure metals. A full layer can jam, since a step's products need their whole size in it, which can give a false lack of growth. Growth can be very sensitive to those sizes: making one residue 7% smaller cut one cycle's a hundredfold, and giving fragments that differ only in H their own sizes, in place of one, moved some onsets by over 200 K, in several functionals alike. The model also assumes that H crowds only H, that bare metal atoms crowd only each other, that a co-reactant's own O, N, halogen, Si, B, Al or Zn species crowd only each other (but for O beside a halide or oxide precursor), and that all the rest crowd each other. In DFT's layers those groups do crowd each other. The assumption stands in for a real layer's defects and for reactions on top of it, so the groups' amounts can add up to more than a real face holds. One further run has a single group. Where a layer was calculated in two cells, and its lone fragment binds more strongly in the wider one than in the narrower, that gain is left out, as is any smaller repulsion. B with one or two H or halogens and no layer of its own is assumed to be crowded as B is, since by its footprint a full layer of B could never leave."}, "checks_against_measurements": ["This model missed our pass mark against published processes (70% of each outcome right, and temperatures within 50 K, better than guessing their median and 75% in order). So did an earlier version, whose cases guided its changes. It ran at its own doses, on flat faces, and is fitted to no case, but wasn't built blind to any. Growth counted, self-limited or not, at any temperature that the paper tried, unless one foreign solid stayed favoured. The figures are rev-vdW-DF2's. Its new cases are too few for a pass. Of 6 processes that grew the metal, it grew it in 3, but all of those are just old cases with one more dose. In 6 that grew an oxide or a nitride, it grew no metal, but nothing else either. For 7 precursors, its temperatures of decomposition were a mean 219 K from the published ones (42% of the absolute temperature; +162 K with its sign), or 120 K (23%; +40 K) if their carbon can become graphite, against 85 K for guessing their median. Many of the published ones are only upper bounds, and one is disputed. On the old cases, which are no test of the changes, it grew the metal in 19 of the 24 that did (RPBE in 4, and rev-vdW-DF2 in 2 if every adsorbate crowds every other), and wrongly in 3 of the 11 that didn't. It was off by 78 K (16%; +58 K) in 18 lowest reported temperatures of growth, against 47 K for guessing, and by 267 K (50%; +255 K) in 8 of decomposition, or 126 K (24%; +37 K) with graphite, against 86 K. Temperatures outside 50 to 650 °C count as those ends, and without graphite 9 of the 15 precursors didn't decompose below 650 °C. Most of the processes that grew the metal burn the ligands of Ru, Rh or Ir, and none confirms the model's growth from a chloride, or of a silicide or an aluminide.", "The model also missed our pass mark on published processes for Co, Cu, Ni, Pt, W and four nitrides, with no silicide or aluminide among them. They were listed beforehand, but the model was then changed after runs on closely related cycles, and a few weren't calculated. In rev-vdW-DF2 it grew the metal in 13 of 15 that did (7 if every adsorbate crowds every other, and 4 in RPBE), though two of those were only a Cu precursor's own decomposition. The count stayed at 13 until more of nitrogen's steps were added, which made it 14, but that came after these results had been seen, so the gain is no test. It grew the metal in just 2 of 12 more that had been set aside as poorer tests. It grew a conducting nitride in 2 of 10 that did, and only from 450 °C. Of 28 that gave an oxide, another nitride or nothing, it wrongly grew the conductor in 11 (4 with that crowding), and nothing in 14. With O₂ or O₃ as the only co-reactant, all 12 processes of Co, Cu, Ni and W really gave oxides, but it gave the metal in 7. It was off by a mean 122 K (23% of the absolute temperature; +89 K with its sign) in 11 lowest reported temperatures of growth, most of all on the nitrides, against 79 K for guessing their median. In 11 temperatures of decomposition, many only bounds and none on Cu or Ni, it was off by 264 K (51%; +264 K), or 135 K (26%; +84 K) with graphite, against 66 K. Those figures count as 650 °C the 2 that didn't grow below that, and the 7 that didn't decompose (1 with graphite).", "Against the tabulated enthalpies of 26 whole reactions of 12 precursors (halides, carbonyls and RuO₄), for each molecule of precursor, the mean absolute error was 1.57 eV (47% of the mean size) in rev-vdW-DF2, 1.59 (47%) in r²SCAN+rVV10, 1.94 (57%) in optB88-vdW and 1.76 (52%) in RPBE. Every one was too far uphill in every method, so the methods' spread doesn't show this error. VASP repeated three of them in all but RPBE, and was a further 0.05 to 0.36 eV uphill (2% to 13% of the error). In rev-vdW-DF2, 93 differences between them of over 0.3 eV (5.1 on average) were 15% off, and 95% had the right sign. So rev-vdW-DF2 missed our pass mark (0.5 eV and 15%). For 3 that burn two precursors' ligands, the mean absolute error was 5.53 eV (8.9% of the mean size) in rev-vdW-DF2, 4.46 (7.1%) in r²SCAN+rVV10, 5.67 (9.1%) in optB88-vdW and 4.88 (7.8%) in RPBE. So rev-vdW-DF2 missed our pass mark (the same).", "Against 15 barriers of small molecules on Ru, Rh, Ir and NiAl, derived from measurements (three are those of functionals that match molecular beams, one of them RPBE), the mean absolute error was 0.41 eV (46% of the mean size) in rev-vdW-DF2, 0.50 (55%) in r²SCAN+rVV10, 0.35 (39%) in optB88-vdW and 0.16 (18%) in RPBE. On average rev-vdW-DF2 put the 7 from the gas 0.56 eV (77%) too low, the 5 splittings on the surface 0.29 eV (31%) too low and the 3 recombinations 0.28 eV (22%) too high. In rev-vdW-DF2, 29 differences between them of over 0.2 eV (0.87 on average) were 58% off, and 86% had the right sign. So rev-vdW-DF2 missed our pass mark (0.2 eV and 25%, with differences under 50% off and 85% right in sign). RPBE met it. Trends between faces are barely tested. No measured case had a halogen, a precursor or a large ligand, or was on Mo or a silicide.", "Against 9 binding energies of H, O and small molecules on Ru, Rh and Ir, derived from measurements, the mean absolute error was 0.33 eV (29% of the mean size) in rev-vdW-DF2, 0.49 (43%) in r²SCAN+rVV10, 0.33 (29%) in optB88-vdW and 0.29 (25%) in RPBE. In rev-vdW-DF2, all of them were too strong. RPBE's error is mostly that of NH₃ and two alkanes, which it binds too weakly or not at all. In rev-vdW-DF2, 7 differences between them of over 0.2 eV (0.61 on average) were 25% off, and 100% had the right sign. So rev-vdW-DF2 missed our pass mark (0.2 eV and 25%, with differences under 50% off and 85% right in sign). Trends between faces are barely tested. No measured case had a halogen, a precursor or a large ligand, or was on Mo or a compound."], "this_network": {"fragments": 60, "steps": {"with a saddle": 86, "with no saddle on their lowest proposed path": 1}, "layers": 14}, "how_steps_are_given": "Each functional's list is the reaction energy and the barrier (electronic, in eV), and log10 of the rate constant per second at 200, 300 and 400 °C. All are for the bare face, and count from reactants that lie apart, so crowding changes them. A rate is the constant times each reactant's coverage, and a landing's is for one site at its dose's pressure. The bonds and the prefactor are rev-vdW-DF2's, and the prefactor goes with the electronic barrier at 300 °C. The lists of fastest steps rank only scissions, chosen transfers and desorption, and not additions or most other reverse steps, which may be faster.", "cycle": {"simulation": "rev-vdW-DF2's at 400 °C", "outcome": "no growth of Rh, with solid B favoured", "route": "A closed route for one unit of film, which doesn't run at any useful rate. It's pieced together from the commonest steps in any of that simulation's cycles, with a preference for taking up a co-reactant and for ordinary by-products. On balance this route takes up no B2H6.", "net": {"reaction": "Rh(C2H4)2(acac)(g) → Rh(s) + 2 C2H4(g) + 3/2 C2H2(g) + 2 CO(g) + 2 H2(g)", "electronic energy, and free energy at 200, 300 and 400 °C with each gas at 1 bar, in eV": {"rev-vdW-DF2": [6.88, 1.45, 0.49, -0.47], "r²SCAN+rVV10": [7.59, 2.17, 1.2, 0.24], "optB88-vdW": [6.7, 1.27, 0.31, -0.65], "RPBE": [5.82, 0.39, -0.57, -1.53]}, "agreement": "The functionals disagree on the sign at 300 °C, where they differ by up to 1.77 eV, or 275% of its mean size.", "by_other_methods": {"about": "Enthalpy at 298 K, partly from measurement. The gases and the solid's free atoms are in each method, in Gaussians, with rev-vdW-DF2's vibrations. The atoms condense by their elements' measured enthalpies of sublimation (CRC Handbook, 2000), and a compound forms from its elements in rev-vdW-DF2. It has no spin–orbit coupling, whose lowering of a heavy atom would put deposition further downhill. No rate or simulation uses it. Against the tabulated enthalpies of 12 reductions of gaseous halides and oxides by H₂, the mean absolute error was 0.46 eV (20% of the mean size) in ωB97M-V, 0.55 (23%) in ωB97M(2) and 0.35 (15%) in CCSD(T). So ωB97M-V missed our pass mark (0.5 eV and 15%). On the 26 reactions by which the slabs' methods were checked, the mean absolute error was 0.72 eV (21% of the mean size) in ωB97M-V, 0.85 (25%) in ωB97M(2) and 0.32 (9.4%) in CCSD(T). On the 3 that burn ligands, the mean absolute error was 1.68 eV (2.7% of the mean size) in ωB97M-V, 1.68 (2.7%) in ωB97M(2) and 0.32 (2.1%) in CCSD(T) (on the 1 that gave a value). No scored case had Rh or Ir.", "enthalpy_at_25_°C_eV": {"CCSD(T)": 4.93, "ωB97M-V": 4.9, "ωB97M(2)": 5.31}}}, "doses": [{"dose": "Rh(C2H4)2(acac)", "sum": "Rh(C2H4)2(acac)(g) → Rh(s) + 2 C2H4(g) + 3/2 C2H2(g) + 2 CO(g) + 2 H2(g)", "steps": [{"step": "Rh(C2H4)2(acac)(g) → Rh(C2H4)2(acac)*", "rev-vdW-DF2": [-3.04, 0.0, 3.7, 3.7, 3.6], "r²SCAN+rVV10": [-3.74, 0.0, 3.7, 3.7, 3.6], "optB88-vdW": [-2.97, 0.0, 3.7, 3.7, 3.6], "RPBE": [-0.08, 0.0, -2.0, -2.2, -2.3]}, {"step": "Rh(C2H4)2(acac)* → Rh(C2H4)(acac)* + C2H4*", "note": "Its top is the highest of several saddles.", "rev-vdW-DF2": [-0.91, 0.12, 11.8, 12.0, 12.2], "r²SCAN+rVV10": [-0.93, 0.16, 11.4, 11.7, 11.9], "optB88-vdW": [-0.92, 0.1, 12.0, 12.2, 12.4], "RPBE": [-1.07, 0.14, 11.7, 11.9, 12.1], "bonds_at_the_saddle": "Rh–C 2.13 Å", "log10_prefactor": 13.1}, {"step": "Rh(C2H4)(acac)* → Rh(C2H4)* + acac*", "rev-vdW-DF2": [0.17, 0.47, 8.1, 9.0, 9.6], "r²SCAN+rVV10": [0.22, 0.44, 8.4, 9.2, 9.8], "optB88-vdW": [0.16, 0.46, 8.3, 9.1, 9.7], "RPBE": [-0.02, 0.5, 7.7, 8.7, 9.3], "bonds_at_the_saddle": "Rh–O 2.85 Å", "log10_prefactor": 13.1}, {"step": "acac* → CH3C(O)CHC(CH2)O* + H*", "rev-vdW-DF2": [-0.43, 0.29, 10.1, 10.4, 10.6], "r²SCAN+rVV10": [-0.61, 0.18, 11.2, 11.3, 11.4], "optB88-vdW": [-0.36, 0.39, 9.0, 9.5, 9.8], "RPBE": [-0.03, 0.65, 6.2, 7.2, 7.9], "bonds_at_the_saddle": "C–H 1.43 Å", "log10_prefactor": 12.9}, {"step": "CH3C(O)CHC(CH2)O* → CH2C(O)CHC(CH2)O* + H*", "rev-vdW-DF2": [-0.44, 0.26, 11.3, 11.6, 11.8], "r²SCAN+rVV10": [-0.57, 0.2, 12.0, 12.2, 12.3], "optB88-vdW": [-0.39, 0.34, 10.5, 10.9, 11.2], "RPBE": [-0.29, 0.38, 10.1, 10.6, 10.9], "bonds_at_the_saddle": "C–H 1.41 Å", "log10_prefactor": 13.9}, {"step": "CH2C(O)CHC(CH2)O* → CH2C(O)CHC(CH)O* + H*", "rev-vdW-DF2": [0.24, 0.77, 6.3, 7.6, 8.4], "r²SCAN+rVV10": [0.24, 0.81, 6.0, 7.2, 8.1], "optB88-vdW": [0.32, 0.86, 5.4, 6.8, 7.8], "RPBE": [0.25, 0.78, 6.3, 7.5, 8.4], "bonds_at_the_saddle": "C–H 1.61 Å", "log10_prefactor": 14.3}, {"step": "CH2C(O)CHC(CH)O* → CH2C(O)CHC(C)O* + H*", "rev-vdW-DF2": [-0.04, 0.64, 8.2, 9.2, 9.9], "r²SCAN+rVV10": [-0.04, 0.69, 7.6, 8.7, 9.5], "optB88-vdW": [0.03, 0.71, 7.4, 8.6, 9.4], "RPBE": [-0.2, 0.48, 9.8, 10.6, 11.1], "bonds_at_the_saddle": "C–H 1.42 Å", "log10_prefactor": 14.8}, {"step": "CH2C(O)CHC(C)O* → CH2C(O)CHCO* + C*", "rev-vdW-DF2": [-1.03, 0.89, 4.2, 5.8, 6.9], "r²SCAN+rVV10": [-1.3, 0.89, 4.2, 5.8, 6.9], "optB88-vdW": [-0.93, 0.95, 3.6, 5.3, 6.5], "RPBE": [-0.67, 1.0, 3.0, 4.8, 6.1], "bonds_at_the_saddle": "C–C 1.82 Å", "log10_prefactor": 13.6}, {"step": "CH2C(O)CHCO* → CHC(O)CHCO* + H*", "rev-vdW-DF2": [0.38, 0.96, 4.5, 6.1, 7.2], "r²SCAN+rVV10": [0.39, 1.02, 3.9, 5.6, 6.7], "optB88-vdW": [0.45, 1.05, 3.6, 5.3, 6.5], "RPBE": [0.35, 0.94, 4.8, 6.3, 7.3], "bonds_at_the_saddle": "C–H 1.59 Å", "log10_prefactor": 14.5}, {"step": "CHC(O)CHCO* → CC(O)CHCO* + H*", "rev-vdW-DF2": [0.04, 0.68, 7.7, 8.8, 9.6], "r²SCAN+rVV10": [0.02, 0.72, 7.3, 8.5, 9.3], "optB88-vdW": [0.1, 0.74, 7.0, 8.3, 9.1], "RPBE": [-0.12, 0.53, 9.3, 10.1, 10.7], "bonds_at_the_saddle": "C–H 1.46 Å", "log10_prefactor": 14.8}, {"step": "CC(O)CHCO* → OCCHCO* + C*", "rev-vdW-DF2": [-0.56, 0.8, 5.5, 7.0, 8.0], "r²SCAN+rVV10": [-0.67, 0.82, 5.3, 6.8, 7.9], "optB88-vdW": [-0.52, 0.84, 5.2, 6.7, 7.8], "RPBE": [-0.46, 0.9, 4.5, 6.1, 7.3], "bonds_at_the_saddle": "C–C 2.14 Å", "log10_prefactor": 14.0}, {"step": "OCCHCO* → CHCO* + CO*", "rev-vdW-DF2": [-0.97, 0.23, 11.4, 11.8, 12.1], "r²SCAN+rVV10": [-0.96, 0.31, 10.6, 11.2, 11.5], "optB88-vdW": [-0.96, 0.26, 11.1, 11.6, 11.9], "RPBE": [-1.18, 0.07, 13.0, 13.1, 13.1], "bonds_at_the_saddle": "C–C 1.78 Å", "log10_prefactor": 13.9}, {"step": "Rh(C2H4)* → Rh* + C2H4*", "rev-vdW-DF2": [0.1, 8.7, 9.4, 9.8], "r²SCAN+rVV10": [0.07, 0.32, 9.3, 9.8, 10.2], "optB88-vdW": [0.1, 0.38, 8.6, 9.3, 9.7], "RPBE": [0.33, 0.65, 5.8, 6.9, 7.7], "bonds_at_the_saddle": "Rh–C 3.19 Å", "log10_prefactor": 12.6}, {"step": "CHCO* → CO* + CH*", "rev-vdW-DF2": [-1.21, 0.3, 10.0, 10.5, 10.9], "r²SCAN+rVV10": [-1.34, 0.27, 10.3, 10.7, 11.1], "optB88-vdW": [-1.17, 0.36, 9.4, 10.0, 10.4], "RPBE": [-1.23, 0.3, 10.0, 10.5, 10.8], "bonds_at_the_saddle": "C–C 1.59 Å", "log10_prefactor": 13.1}, {"step": "C2H4* → C2H4(g)", "times": "2", "rev-vdW-DF2": [1.43, 1.43, 1.3, 3.9, 5.6], "r²SCAN+rVV10": [1.67, 1.67, -1.2, 1.8, 3.9], "optB88-vdW": [1.4, 1.4, 1.7, 4.2, 5.9], "RPBE": [0.66, 0.66, 9.5, 10.6, 11.4], "log10_prefactor": 16.5}, {"step": "CO* → CO(g)", "times": "2", "rev-vdW-DF2": [2.12, 2.12, -6.1, -2.3, 0.3], "r²SCAN+rVV10": [2.33, 2.33, -8.4, -4.2, -1.3], "optB88-vdW": [2.06, 2.06, -5.5, -1.8, 0.7], "RPBE": [1.66, 1.66, -1.3, 1.7, 3.7], "log10_prefactor": 16.3}, {"step": "CH* → C* + H*", "rev-vdW-DF2": [-0.2, 0.64, 7.6, 8.6, 9.3], "r²SCAN+rVV10": [-0.31, 0.61, 8.0, 9.0, 9.6], "optB88-vdW": [-0.14, 0.74, 6.7, 7.8, 8.7], "RPBE": [-0.11, 0.73, 6.7, 7.9, 8.7], "bonds_at_the_saddle": "C–H 1.39 Å", "log10_prefactor": 14.3}, {"step": "2 C* → C2*", "times": "3/2", "rev-vdW-DF2": [1.88, 2.67, -15.5, -10.6, -7.1], "r²SCAN+rVV10": [2.01, 2.8, -16.9, -11.7, -8.0], "optB88-vdW": [1.68, 2.59, -14.7, -9.9, -6.5], "RPBE": [1.75, 2.6, -14.7, -9.9, -6.5], "bonds_at_the_saddle": "C–C 1.80 Å", "log10_prefactor": 12.9}, {"step": "C2* + H* → CHC*", "times": "3/2", "rev-vdW-DF2": [-0.84, 0.66, 5.7, 6.9, 7.8], "r²SCAN+rVV10": [-0.73, 0.76, 4.6, 6.1, 7.1], "optB88-vdW": [-0.82, 0.67, 5.6, 6.8, 7.7], "RPBE": [-0.9, 0.65, 5.8, 7.0, 7.8], "bonds_at_the_saddle": "C–H 1.63 Å", "log10_prefactor": 12.7}, {"step": "CHC* + H* → C2H2*", "times": "3/2", "rev-vdW-DF2": [-0.09, 0.69, 5.5, 6.8, 7.7], "r²SCAN+rVV10": [0.01, 0.76, 4.8, 6.2, 7.2], "optB88-vdW": [-0.17, 0.69, 5.4, 6.7, 7.7], "RPBE": [-0.16, 0.68, 5.6, 6.9, 7.8], "bonds_at_the_saddle": "C–H 1.54 Å", "log10_prefactor": 12.8}, {"step": "C2H2* → C2H2(g)", "times": "3/2", "rev-vdW-DF2": [3.34, 3.34, -18.3, -12.1, -7.8], "r²SCAN+rVV10": [3.66, 3.66, -21.6, -14.9, -10.2], "optB88-vdW": [3.2, 3.2, -16.8, -10.9, -6.8], "RPBE": [2.56, 2.56, -9.9, -5.3, -2.0], "log10_prefactor": 17.2}, {"step": "2 H* → H2*, with no saddle by assumption", "times": "2", "note": "Many starts of H2* fell apart as they relaxed on the learned potential PET-MAD, so the simulation lets it split and rejoin with no saddle, beside any path that has one. DFT didn't test that.", "reaction_energy_eV": {"rev-vdW-DF2": 0.99, "r²SCAN+rVV10": 1.2, "optB88-vdW": 0.89, "RPBE": 0.8}}, {"step": "H2* → H2(g)", "times": "2", "rev-vdW-DF2": [0.05, 0.05, 11.3, 11.2, 11.2], "r²SCAN+rVV10": [0.08, 0.08, 11.0, 11.0, 11.0], "optB88-vdW": [0.07, 0.07, 11.1, 11.1, 11.1], "RPBE": [-0.05, 0.0, 12.4, 12.1, 11.9], "log10_prefactor": 11.7}, {"step": "Rh* → Rh(s)", "reaction_energy_eV": {"rev-vdW-DF2": -0.83, "r²SCAN+rVV10": -0.84, "optB88-vdW": -0.76, "RPBE": -0.67}}]}]}, "competing_reactions": {"fastest_steps_of_each_reactant_and_ligand": {"Rh(C2H4)2(acac)*": [{"step": "Rh(C2H4)2(acac)* → Rh(C2H4)(acac)* + C2H4*", "values": "as above"}, {"step": "Rh(C2H4)2(acac)* → Rh(CH3C(O)CHC(CH2)O)(C2H4)2* + H*", "rev-vdW-DF2": [-0.5, 0.56, 8.1, 8.9, 9.5], "r²SCAN+rVV10": [-0.6, 0.5, 8.8, 9.4, 9.9], "optB88-vdW": [-0.47, 0.63, 7.3, 8.3, 8.9], "RPBE": [-0.35, 0.7, 6.7, 7.7, 8.5], "bonds_at_the_saddle": "C–H 1.49 Å", "log10_prefactor": 13.8}, {"step": "Rh(C2H4)2(acac)* → Rh(C2H4)2* + acac*", "note": "Its top is the highest of several saddles.", "rev-vdW-DF2": [-0.73, 5.9, 7.3, 8.3], "r²SCAN+rVV10": [-0.75, 0.91, 4.6, 6.3, 7.4], "optB88-vdW": [-0.7, 0.76, 6.3, 7.6, 8.6], "RPBE": [-0.92, 0.54, 8.6, 9.5, 10.2], "bonds_at_the_saddle": "Rh–O 3.25 Å", "log10_prefactor": 14.3}, {"step": "Rh(C2H4)2(acac)* → Rh(C2H4)2(acac)(g)", "rev-vdW-DF2": [3.04, 3.04, -12.9, -7.2, -3.1], "r²SCAN+rVV10": [3.74, 3.74, -20.3, -13.3, -8.4], "optB88-vdW": [2.97, 2.97, -12.1, -6.5, -2.6], "RPBE": [0.08, 0.08, 13.0, 13.1, 13.1], "log10_prefactor": 19.6}], "BH3*": [{"step": "BH3* → BH2* + H*", "rev-vdW-DF2": [-0.45, 0.04, 13.0, 13.1, 13.1], "r²SCAN+rVV10": [-0.56, 0.01, 13.0, 13.1, 13.1], "optB88-vdW": [-0.4, 0.06, 13.0, 13.1, 13.1], "RPBE": [-0.39, 0.06, 13.0, 13.1, 13.1], "bonds_at_the_saddle": "B–H 1.75 Å", "log10_prefactor": 13.4}, {"step": "BH3* → BH3(g)", "rev-vdW-DF2": [2.87, 2.87, -15.1, -9.7, -5.9], "r²SCAN+rVV10": [3.27, 3.27, -19.4, -13.2, -8.9], "optB88-vdW": [2.55, 2.55, -11.7, -6.9, -3.5], "RPBE": [2.22, 2.22, -8.2, -4.0, -1.0], "log10_prefactor": 15.5}], "C2H4*": [{"step": "C2H4* → CH2CH* + H*", "rev-vdW-DF2": [-0.2, 0.38, 10.0, 10.4, 10.7], "r²SCAN+rVV10": [-0.32, 0.3, 10.9, 11.2, 11.4], "optB88-vdW": [-0.06, 0.52, 8.5, 9.2, 9.7], "RPBE": [0.02, 0.57, 8.0, 8.8, 9.3], "bonds_at_the_saddle": "C–H 1.56 Å", "log10_prefactor": 13.8}, {"step": "C2H4* → C2H4(g)", "values": "as above"}, {"step": "C2H4* → 2 CH2*", "rev-vdW-DF2": [0.19, 1.16, 1.0, 3.0, 4.4], "r²SCAN+rVV10": [-0.02, 1.15, 1.1, 3.1, 4.5], "optB88-vdW": [0.45, 1.23, 0.2, 2.4, 3.9], "RPBE": [0.47, 1.29, -0.3, 1.9, 3.5], "bonds_at_the_saddle": "C–C 2.04 Å", "log10_prefactor": 13.2}], "acac*": [{"step": "acac* → CH3C(O)CHC(CH2)O* + H*", "values": "as above"}]}, "the_precursor_alone": {"about": "One dose and purge of the precursor on the clean face at 400 °C, in rev-vdW-DF2's simulation.", "gases_given_off_less_taken_up_per_nm2": {"H2(g)": 9.6, "CO(g)": 2.9, "Rh(C2H4)2(acac)(g)": -1.4, "C2H4(g)": 0.54}, "left_on_each_nm2": {"C*": 8.9}, "one_of_its_routes": "Rh(C2H4)2(acac)(g) → Rh(s) + 2 C2H4(g) + 2 CO(g) + 7/2 H2(g) + 3 C*", "steps": [{"step": "Rh(C2H4)2(acac)(g) → Rh(C2H4)2(acac)*", "values": "as above"}, {"step": "Rh(C2H4)2(acac)* → Rh(C2H4)(acac)* + C2H4*", "values": "as above"}, {"step": "Rh(C2H4)(acac)* → Rh(C2H4)* + acac*", "values": "as above"}, {"step": "acac* → CH3C(O)CHC(CH2)O* + H*", "values": "as above"}, {"step": "CH3C(O)CHC(CH2)O* → CH2C(O)CHC(CH2)O* + H*", "values": "as above"}, {"step": "CH2C(O)CHC(CH2)O* → CH2C(O)CHC(CH)O* + H*", "values": "as above"}, {"step": "CH2C(O)CHC(CH)O* → CH2C(O)CHC(C)O* + H*", "values": "as above"}, {"step": "CH2C(O)CHC(C)O* → CH2C(O)CHCO* + C*", "values": "as above"}, {"step": "CH2C(O)CHCO* → CHC(O)CHCO* + H*", "values": "as above"}, {"step": "CHC(O)CHCO* → CC(O)CHCO* + H*", "values": "as above"}, {"step": "CC(O)CHCO* → OCCHCO* + C*", "values": "as above"}, {"step": "OCCHCO* → CHCO* + CO*", "values": "as above"}, {"step": "Rh(C2H4)* → Rh* + C2H4*", "values": "as above"}, {"step": "CHCO* → CO* + CH*", "values": "as above"}, {"step": "C2H4* → C2H4(g)", "times": "2", "values": "as above"}, {"step": "CO* → CO(g)", "times": "2", "values": "as above"}, {"step": "CH* → C* + H*", "values": "as above"}, {"step": "2 H* → H2*, with no saddle by assumption", "times": "7/2", "values": "as above"}, {"step": "H2* → H2(g)", "times": "7/2", "values": "as above"}, {"step": "Rh* → Rh(s)", "values": "as above"}]}, "by_thermodynamics": {"about": "Each reactant's most favourable overall reaction by itself or with the film, whatever its rate, among the calculated solids and this network's gases, by rev-vdW-DF2's free energy at 300 °C.", "Rh(C2H4)2(acac)": {"reaction": "Rh(C2H4)2(acac)(g) → Rh(s) + 17/4 C(s) + CO2(g) + 15/4 CH4(g)", "electronic energy, and free energy at 200, 300 and 400 °C with each gas at 1 bar, in eV": {"rev-vdW-DF2": [-3.92, -6.36, -6.82, -7.26], "r²SCAN+rVV10": [-3.89, -6.33, -6.79, -7.23], "optB88-vdW": [-3.87, -6.32, -6.78, -7.22], "RPBE": [-3.81, -6.25, -6.71, -7.15]}, "agreement": "The functionals agree on the sign at 300 °C, where they differ by up to 0.11 eV, or 2% of its mean size."}, "B2H6": {"reaction": "14/3 Rh(s) + B2H6(g) → 2/3 Rh7B3(s) + 3 H2(g)", "electronic energy, and free energy at 200, 300 and 400 °C with each gas at 1 bar, in eV": {"rev-vdW-DF2": [-1.69, -3.19, -3.42, -3.66], "r²SCAN+rVV10": [-1.69, -3.18, -3.42, -3.66], "optB88-vdW": [-1.39, -2.88, -3.12, -3.36], "RPBE": [-1.43, -2.92, -3.15, -3.4]}, "agreement": "The functionals agree on the sign at 300 °C, where they differ by up to 0.30 eV, or 9% of its mean size."}}, "decomposition_in_the_gas": {"method": "Single points in Gaussian bases in our DFT code, on PBE0-D3(BJ) structures, for the single steps that a search with the learned potential OrbMol-v2 found likeliest. Saddles have transition-state theory's rates, and bonds that break without one a ceiling, from rejoining at every collision. The rates are for 10 Pa of the vapour in 100 Pa of N2, and are forward ones alone, so less is lost where the products rejoin. Surfaces, chains and routes of several steps aren't counted, and can be far faster. Against 5 measured rates of silanes' and aluminium alkyls' eliminations at high pressure, the rates were off by a mean factor of 18.1 in ωB97M-V, 19.8 in PBE0-D3(BJ) and 86.0 in r²SCAN-D4. As free-energy barriers, in ωB97M-V, 8 differences between them of over 0.2 eV (0.68 on average) were 29% off, and 100% had the right sign. So ωB97M-V missed our pass mark (tenfold, with differences under 50% off and 85% right in sign). No transition metal's rate was checked, nor the slowing at low pressure. These rates aren't in the simulation.", "Rh(C2H4)2(acac)": {"fastest_at_400_°C": "Rh(C2H4)2(acac) → Rh(C2H4)(acac) + C2H4", "log10 of a ceiling on the calculated channels' forward rate per second at 200, 300 and 400 °C": {"ωB97M-V": [1.4, 4.4, 6.1], "PBE0-D3(BJ)": [0.0, 3.3, 5.5], "r²SCAN-D4": [-1.6, 2.0, 4.5], "ωB97M(2)": [-1.4, 2.2, 4.6], "CCSD(T)": [-1.0, 2.5, 4.9]}}, "B2H6": {"fastest_at_400_°C": "BH3 → BH + H2", "doubts": ["These are the rates of the route through single BH3 alone, and neither the vapour's rate nor a ceiling on it: at 300 °C it's mostly oligomers, which may decompose far faster by themselves.", "The splitting of B2H6 isn't counted as decomposition. In ωB97M-V, under 0.1% of the formula units in 10 Pa are single BH3 at 100 °C, and 12.3% at 400 °C. The total lacks their reactions with each other, and the oligomers' own channels."], "log10 of the calculated channels' forward rate per second at 200, 300 and 400 °C": {"ωB97M-V": [-31.9, -23.5, -17.6], "PBE0-D3(BJ)": [-34.6, -25.7, -19.4], "r²SCAN-D4": [-33.9, -25.1, -19.0], "ωB97M(2)": [-32.9, -24.3, -18.2], "CCSD(T)": [-30.6, -22.4, -16.6]}}}}, "simulated_growth": {"about": "Simulated every 25 °C. Growth is the metal's atoms a nm² in the last cycle, and counts from 0.15. It's unlimited, as in chemical vapour deposition, if it's over 30 or if a dose of the precursor by itself still deposits over a quarter as much after 200 to 1,900 s of it, on the shared steps, which lack any traps or routes that this cycle's add. That deposit may then still be changing, by tenfold or more. What one reactant deposits otherwise is named at about that share, and etching is a net loss of the metal. Such rates assume an endless supply of gas. Self-limited growth needn't be saturated, since the cycle may clear the residues that stop a reactant by itself. A window is where growth is self-limited, the metal's share of the deposit is within 9 at.% of the film's, the precursor doesn't go on depositing with its residues, and no foreign solid is named. One is named only if it's favoured at the end of every dose (in unlimited growth, of the precursor's), among the elements and the incomplete set of compounds, nearly all binary, that were calculated. The face also has to hold over one atom a nm² of each of its foreign elements, even if only in whole ligands, so a solid may be favoured within a window too. Of several, the one that gains most for each of its atoms is named, though another may be more stable. All four functionals put every checked deposition from a halide, a carbonyl or RuO4 too far uphill, by about half of its enthalpy's mean size, so a lack of growth, or etching, may be false even where they agree.", "doubt": "The precursor's carbon has no sink in the model's main runs, so any that stays shuts the face, and limits the growth by assumption. A lack of deposition by the precursor alone, or a window's upper end, is therefore no sign that it's stable. In the other limit, if its carbon can also become graphite with no barrier, which may be too easy, the precursor alone first goes on depositing at 175 °C in rev-vdW-DF2. Only bare C atoms and chains become graphite, so any other fragments can jam the face, and delay that by over 100 K. Near or below the simulated amounts of B*, DFT's layers rebuild the face or react, so their saturation is unsure, and a real face may go on reacting.", "rev-vdW-DF2": {"outcomes": {"50 to 650 °C": "no growth of Rh, with solid B favoured"}, "°C": [100, 150, 200, 250, 300, 350, 400], "Rh in a cycle": [0, 0, 0, 0, 0, 0, 0], "Rh from the precursor alone, with no sink for its carbon": [0, 0, 0, 0, 0, 0, 0], "Rh from the precursor alone, if its residues can form solids, and its carbon graphite, with no barrier": [0.0074, 0.067, 3.6, 60, 470, 2500, 12000], "C left in broken ligands by its first dose": [15, 15, 12, 10, 9.5, 9.2, 8.9], "at_400_°C_where_the_cycles_give_no_growth": {"left_on_each_nm2": {"B*": 24, "C*": 8.9}, "most_limiting_step": "The face is still slowly filling with C, of which the doses remove less than they bring."}}, "r²SCAN+rVV10": {"outcomes": {"50 °C": "no growth of Rh, with solid RhB favoured", "75 to 650 °C": "no growth of Rh, with solid B favoured"}, "°C": [100, 150, 200, 250, 300, 350, 400], "Rh in a cycle": [0, 0, 0, 0, 0, 0, 0], "Rh from the precursor alone, with no sink for its carbon": [0, 0, 0, 0, 0, 0, 0], "Rh from the precursor alone, if its residues can form solids, and its carbon graphite, with no barrier": [0, 0.011, 0.34, 6.9, 88, 840, 4500], "C left in broken ligands by its first dose": [15, 15, 15, 12, 10, 9.4, 9.0], "at_400_°C_where_the_cycles_give_no_growth": {"left_on_each_nm2": {"B*": 24, "C*": 9.2}, "most_limiting_step": "The face is still slowly filling with C, of which the doses remove less than they bring."}}, "optB88-vdW": {"outcomes": {"50 to 650 °C": "no growth of Rh, with solid B favoured"}, "°C": [100, 150, 200, 250, 300, 350, 400], "Rh in a cycle": [0, 0, 0, 0, 0, 0, 0], "Rh from the precursor alone, with no sink for its carbon": [0, 0, 0, 0, 0, 0, 0], "Rh from the precursor alone, if its residues can form solids, and its carbon graphite, with no barrier": [0.0072, 0.27, 6.8, 160, 1400, 8300, 35000], "C left in broken ligands by its first dose": [15, 15, 12, 11, 10, 9.4, 9.0], "at_400_°C_where_the_cycles_give_no_growth": {"left_on_each_nm2": {"B*": 24, "C*": 9.0}, "most_limiting_step": "The face is still slowly filling with C, of which the doses remove less than they bring."}}, "RPBE": {"outcomes": {"50 to 650 °C": "no growth of Rh, with solid B favoured"}, "°C": [100, 150, 200, 250, 300, 350, 400], "Rh in a cycle": [0, 0, 0, 0, 0, 0, 0], "Rh from the precursor alone, with no sink for its carbon": [0, 0, 0, 0, 0, 0, 0], "Rh from the precursor alone, if its residues can form solids, and its carbon graphite, with no barrier": [0, 0, 0, 0, 0, 0, 0], "C left in broken ligands by its first dose": [0.1, 0.082, 0.064, 0.041, 0.039, 0.039, 0.039], "at_400_°C_where_the_cycles_give_no_growth": {"left_on_each_nm2": {"B*": 23, "C*": 1.6}, "most_limiting_step": "The face is still slowly filling with C, of which the doses remove less than they bring."}}, "rev-vdW-DF2, if every adsorbate crowds every other": {"50 to 200 °C": "no growth of Rh, with solid C favoured", "225 to 525 °C": "no growth of Rh, with solid RhB favoured", "550 to 650 °C": "no growth of Rh, with solid B favoured"}}, "one_simulated_cycle": {"about": "Cycle 100 of rev-vdW-DF2's simulation at 400 °C, on each nm². Only the largest amounts are given.", "doses": [{"dose": "Rh(C2H4)2(acac)", "gases_given_off_less_taken_up": {}, "left_after_its_purge": {"B*": 24, "C*": 8.9}}, {"dose": "B2H6", "gases_given_off_less_taken_up": {}, "left_after_its_purge": {"B*": 24, "C*": 8.9}}]}, "simulated_window_up_to_400_°C": {"rev-vdW-DF2": "none", "r²SCAN+rVV10": "none", "optB88-vdW": "none", "RPBE": "none", "agreement": "No functional has one.", "rev-vdW-DF2, if every adsorbate crowds every other": "none"}}